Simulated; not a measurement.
{"formula": "AuRhSe4", "space_group": "P2/m", "property": "relaxed structure and formation energy", "method": {"name": "r²SCAN", "program": "dft", "known_error": "On compounds other than oxides and halides in our tests, it missed measured formation enthalpies by 0.06 eV per atom and volumes by 1.6% on average. Its competing phases and elements may have used any of our builds. Put on one zero, their energies agreed within 0.13 meV per atom in nine of ten, but about one magnetic run in fifty ended in another state."}, "notes": ["A learned potential took the relaxation's first steps, and DFT finished it. No distortion of lower symmetry was looked for, except any that an order of spins or orbitals brings, so the crystal may be unstable against one.", "The values with spin–orbit coupling rest on a further run, with no atom moved. All the others leave it out.", "The hull is built from a list of measured and predicted phases of these elements, in the same method. Most of those were relaxed by a learned potential and then loosely by DFT, which in a few left the potential's cell as it was.", "In our tests the cohesive energies of 22 transition metals missed by 0.4 eV per atom on average, and a compound carries its elements' errors in proportion.", "A label such as Se1 counts that element's sites, in the structure's order.", "The formation energy is relative to fcc Au, fcc Rh and trigonal Se.", "Our list of phases has no other structure of this formula, so none was compared."], "caution": "Some of these results are doubtful; see the notes after them.", "structure": {"cell": {"a": 4.911, "b": 3.721, "c": 7.247, "beta": 91.55}, "sites": [["Au", "1a", 0, 0, 0], ["Rh", "1f", 0, 0.5, 0.5], ["Se", "2m", 0.301, 0, 0.3974], ["Se", "2n", 0.2069, 0.5, 0.8181]], "relaxed_in": "r²SCAN", "before_relaxation": {"source": "a guess, made by putting other elements into another crystal's structure, and relaxing or resizing it with learned potentials", "space_group": "P2/m", "cell": {"a": 4.868, "b": 3.74, "c": 7.249, "beta": 91.22}, "sites": [["Au", "1a", 0, 0, 0], ["Rh", "1f", 0, 0.5, 0.5], ["Se", "2m", 0.3027, 0, 0.3975], ["Se", "2n", 0.2108, 0.5, 0.8196]]}}, "values": {"formation_energy_eV_per_atom": -0.349, "energy_above_hull_meV_per_atom": 0, "cohesive_energy_eV_per_atom": 3.51, "band_gap_eV": 0.0, "states_at_fermi_level_per_eV_per_atom": 0.017, "unenhanced_sommerfeld_coefficient_mJ_per_K2_per_mol_of_atoms": 0.04, "density_g_per_cm3": 7.72, "volume_Å3_per_atom": 22.06, "magnetic_order": "none", "formation_energy_with_spin_orbit_eV_per_atom": -0.352, "band_gap_with_spin_orbit_eV": 0.0, "states_at_fermi_level_with_spin_orbit_per_eV_per_atom": 0.017, "dimensions_of_bonding": 3, "is_polar": false, "nearest_neighbours_Å": {"Se–Se": 2.42, "Rh–Se": 2.49, "Au–Se": 2.51}, "neighbours": {"Au": "6 Se (4 at 2.51 and 2 at 3.20 Å) [AuSe₄ square, angles 84 to 96°]", "Rh": "6 Se (2 at 2.49 and 4 at 2.50 Å) [RhSe₆ octahedron, angles 84 to 96°]", "Se1": "1 Se at 2.42 Å, 2 Rh at 2.50 Å and 1 Au at 3.20 Å", "Se2": "1 Rh at 2.49 Å and 2 Au at 2.51 Å"}, "shortest_distances_of_other_pairs_Å": {"Au–Au": 3.72, "Rh–Rh": 3.72}, "lowest_mixture_of_other_formulas": [{"formula": "Rh3Se8", "space_group": "R-3", "share_of_atoms": 0.611, "formation_energy_eV_per_atom": -0.457, "structure_is_from": "the Materials Project"}, {"formula": "AuSe", "space_group": "C2/m", "share_of_atoms": 0.333, "formation_energy_eV_per_atom": -0.132, "structure_is_from": "the Materials Project"}, {"formula": "Se", "share_of_atoms": 0.056}], "energy_above_that_mixture_meV_per_atom": -26}, "notes_on_the_results": {"notes": ["The states at the Fermi level are averaged over about 0.1 eV. The mesh of k-points doesn't resolve so few, so they and the Sommerfeld coefficient are only rough.", "Through its 6 Se, Au shares edges with 2 Au and 4 Rh. Through its 6 Se, Rh shares edges with 4 Au and 2 Rh.", "The relaxed crystal is itself among the listed phases, one built by analogy with a form of AuIrSe₄.", "No lower state came from starting with parallel spins.", "Any gap is under 0.05 eV, as the valence and conduction bands touch or nearly do.", "With spin–orbit coupling any gap is at most 0.05 eV.", "Its bands, in r²SCAN, touch or overlap only slightly, and that functional can close a real gap."]}, "run_times": {"relaxation_and_ground_state": ["The learned potential PET-MAD, first guess at the structure, which DFT may not use (6 atoms): 9 s on 4 vCPUs (Intel Xeon).", "r²SCAN single point, 6 runs (6 atoms): from 12 s (252 k-points, spin-polarised, light settings) to 28 s (660 k-points) on 4 vCPUs (AMD EPYC), summing to 1.7 min.", "r²SCAN relaxation (6 atoms, 128 k-points, 6 steps): 16 s on 4 vCPUs (AMD EPYC).", "r²SCAN single point with band energies, 2 runs (6 atoms, 336 k-points): 16 s (bands at 455 k-points) and 27 s (bands at 1,549 k-points) on 16 vCPUs (AMD EPYC).", "r²SCAN single point with band energies, 3 runs (6 atoms, 336 k-points): from 19 s (bands at 44 k-points) to 21 s (bands at 86 k-points) on 4 vCPUs (AMD EPYC), summing to 60 s.", "r²SCAN single point with density of states (6 atoms, 128 k-points, 1,024-point k-mesh for the density of states): 9 s on 16 vCPUs (AMD EPYC).", "r²SCAN+SOC single point with density of states (6 atoms, 128 k-points, 1,024-point k-mesh for the density of states): 67 s on 16 vCPUs (AMD EPYC).", "r²SCAN+SOC single point with band energies (6 atoms, 128 k-points, bands at 15 k-points): 10 s on 16 vCPUs (AMD EPYC).", "Together these used 47 vCPU-minutes."]}}